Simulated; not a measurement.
{"formula": "Sr3AgBi3", "space_group": "C2/m", "property": "plasma frequency and Fermi velocity", "method": {"name": "r²SCAN+rVV10", "program": "The DFT code and BoltzTraP2 26.3.1", "known_error": "In our tests on 28 metals, its plasma frequencies missed the measured ones by 13% in the median and were mostly too high, most of all in the magnets Fe and FeSn, at 1.7 and 2.6 times the measured."}, "notes": ["BoltzTraP2 interpolated the bands from 908 irreducible k-points. The sums over the Fermi surface are at 300 K, without spin–orbit coupling. The plasma frequency is Drude's, unscreened. All electrons are taken to have one mean free path λ, which isn't calculated. Correlations that make electrons heavier are left out."], "structure": {"cell": {"a": 12.525, "b": 4.802, "c": 15.942, "beta": 103.76}, "sites": [["Sr", "4i", 0.0469, 0, 0.3959], ["Sr", "4i", 0.0776, 0, 0.9162], ["Sr", "4i", 0.2448, 0, 0.2274], ["Ag", "4i", 0.2724, 0, 0.6107], ["Bi", "4i", 0.3489, 0, 0.9193], ["Bi", "4i", 0.3523, 0, 0.4381], ["Bi", "4i", 0.4694, 0, 0.7626]], "relaxed_in": "r²SCAN+rVV10", "starting_structure": "a calculated one from the Alexandria database"}, "values": {"plasma_frequency_eV": 1.64, "rms_fermi_velocity_1e5_m_per_s": 6.06, "resistivity_times_mean_free_path_1e-16_ohm_m2": 117, "lowest_plasma_frequency_eV": 0.82, "highest_plasma_frequency_eV": 2.25, "resistivity_times_mean_free_path_along_best_axis_1e-16_ohm_m2": 63.2, "resistivity_times_mean_free_path_along_worst_axis_1e-16_ohm_m2": 391}, "ground_state": {"method": "r²SCAN+rVV10", "program": "dft", "energy_above_hull_meV_per_atom": 70, "magnetic_order": "none"}, "notes_on_the_results": {"notes": ["The plasma frequency is 2.25 eV at 2° from [10−1], 1.54 along b and 0.82 at 12° from [101], with a root mean square of 1.64. On their own k-mesh, these sums have 0.094 states per eV and atom at the Fermi level.", "The resistivity times λ is 63.2 × 10⁻¹⁶ Ω m² at 3° from [10−1], 139 along b and 391 at 11° from [101], with a harmonic mean of 117.", "The remaining notes are on the crystal's structure and ground state.", "Spin–orbit coupling takes the ground state's density of states at the Fermi level from 0.11 to 0.21 per eV per atom."]}, "run_times": {"this_property": ["r²SCAN+rVV10 single point with band energies, 7 runs (14 atoms, 120 k-points): from 31 s (bands at 58 k-points) to 2.4 min (bands at 908 k-points) on 16 vCPUs, summing to 7.8 min.", "BoltzTraP2, band interpolation and Boltzmann transport, 4 runs (14 atoms, 6 bands): from 2 s (58 irreducible k-points) to 4 s (908 irreducible k-points) on 4 vCPUs (AMD EPYC), summing to 10 s.", "Together these used 2.1 vCPU-hours."]}}